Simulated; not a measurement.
{"step": "CH3CH(CH3)OH* → CH3CH(CH2)OH* + H*", "covered_by": "Cl*, 8 in the cell, or 7.8 a nm²", "face": "Ir(111)", "about": "Part of a network of reactions for the thermal atomic layer deposition of Ir on itself. The slab was cut from the crystal at rev-vdW-DF2's lattice (a = 3.859 Å), and is 11.1 Å thick, with its lowest 67% of atoms held. In rev-vdW-DF2's tests of this slab with Cl, CO and an adatom, a finer k-mesh than the energies' moved an energy of adsorption by up to 0.02 eV (1.0%), a wider cell (where the site was the same) by 0.05 eV (2.3%), and more held layers by 0.06 eV (2.9%), where the percentages are of those energies' mean size.", "method": "Plane-wave PAW DFT in our DFT code. rev-vdW-DF2 made the structures and vibrations, from starts that learned potentials proposed, and r²SCAN+rVV10, optB88-vdW and RPBE are single points on those structures. optB88-vdW is close kin to rev-vdW-DF2, so their agreement shows little. RPBE has no dispersion, so it binds large fragments too weakly, to the slab and to each other. A star marks what is adsorbed. Energies are electronic, with no zero-point energy unless they say so. PET-MAD ran with D3 dispersion. The slab is Ir96, with its lowest 64 atoms held, in a cell of 1.03 nm² by 30 Å, with a dipole correction. Its k-mesh is 2×2 shifted for structures and 3×3 shifted for energies, which are extrapolated from a Gaussian smearing of 0.2 eV. Each energy had a search for lower electronic states. rev-vdW-DF2's also tested for a magnet, and the other methods have spin only where it found one. In a bond or a structure the slab's atoms are marked (s) and the layer's (l), and z is from the slab's highest atom under the layer alone. Atoms count as bonded within 1.22 times the sum of their covalent radii plus 0.1 Å, and hollows of different stacking aren't told apart. Wavenumbers are with the slab held still, so by the reduced mass the stretch of a bond to one of its atoms is too low, by up to about half where that atom is much the lighter. The layer is held still too, so the stretch of a heavy atom's bond to one of its light atoms can be several times too low. The layer's copies are spectators, and whatever the equation names is added to them. Every structure has that same count, which stay whole on the slab but are arranged anew, and its energy is taken against the layer alone, as its own search arranged it, which needn't be the lowest way. What is added can squeeze the spectators into the rest of a small cell, which can cost more than on a wide face at this coverage. Only a metal atom that is added, bare or in a complex, may bond to spectators, and not if one of its ligands is their like. Any other bond to one counts as another species, and so as another step. Whether such a layer would form, or last at a process's temperature, isn't tested here. Each reactant and product is at its lowest found, in a cell of its own with the whole layer.", "the_layer_alone_in_rev-vdW-DF2": {"copies_by_their_bonds": {"Cl to 1 Ir": 4, "Cl to 3 Ir": 4}}, "search": "The learned potential PET-MAD began 18 scans and 40 guesses with the bonds half made, tried tops in 112 further arrangements of the spectators, and refined the lowest. DFT tried 3 of its lowest paths, and a lower one may exist. Moves between sites, of the spectators too, are taken to be faster than the step.", "known_errors": ["Against 15 barriers of small molecules on Ru, Rh, Ir and NiAl, derived from measurements (three are those of functionals that match molecular beams, one of them RPBE), the mean absolute error was 0.41 eV (46% of the mean size) in rev-vdW-DF2, 0.50 (55%) in r²SCAN+rVV10, 0.35 (39%) in optB88-vdW and 0.16 (18%) in RPBE. On average rev-vdW-DF2 put the 7 from the gas 0.56 eV (77%) too low, the 5 splittings on the surface 0.29 eV (31%) too low and the 3 recombinations 0.28 eV (22%) too high. In rev-vdW-DF2, 29 differences between them of over 0.2 eV (0.87 on average) were 58% off, and 86% had the right sign. So rev-vdW-DF2 missed our pass mark (0.2 eV and 25%, with differences under 50% off and 85% right in sign). RPBE met it. Trends between faces are barely tested. No measured case had a halogen, a precursor or a large ligand, or was on Mo or a silicide.", "That check is of clean faces. Among spectators only two values were checked, water's binding among O on Ru and CO's barrier to burning among O on Rh (with 0.44 of a layer, against the measured 0.5), and the mean absolute error was 0.18 eV (20% of the mean size) in rev-vdW-DF2, 0.33 (37%) in r²SCAN+rVV10, 0.18 (21%) in optB88-vdW and 0.27 (30%) in RPBE. These are too few for a pass.", "A lower arrangement may exist. A fragment that is no step's reactant has seldom had such a start.", "Of 161 random states and tops on covered faces, a search twice as long from another seed found one lower by over 0.1 eV for 29 (18%), by 1.12 eV at most, and only a higher one for 25. It found one for 1 of the 2 that had none.", "In 14 random cases with no spin in the narrower cells, VASP's r²SCAN+rVV10 gave the saddles' heights over their two ends within 0.008 eV of this program's on average (1.0% of their mean size), and 0.04 eV at worst."], "outcome": "The top is a saddle that was converged on DFT's forces, with a negative curvature along its mode. DFT relaxations from its two sides gave the structures before and after it. Those could stop at 0.05 eV/Å, so either may be a shelf and no true minimum.", "top_above_the_reactants_eV": {"covered": {"rev-vdW-DF2": 1.0, "r²SCAN+rVV10": 1.04, "optB88-vdW": 1.14, "RPBE": 1.44, "range": "0.44 eV, 38% of their mean size (0.14 eV without RPBE)"}, "clean": {"rev-vdW-DF2": 0.66, "r²SCAN+rVV10": 0.59, "optB88-vdW": 0.78, "RPBE": 0.91}}, "top_above_the_free_molecule_eV": {"covered": {"rev-vdW-DF2": 0.5, "r²SCAN+rVV10": 0.31, "optB88-vdW": 0.48, "RPBE": 2.25, "range": "1.94 eV, 219% of their mean size (0.19 eV without RPBE)", "signs": "agree"}, "clean": {"rev-vdW-DF2": -0.2, "r²SCAN+rVV10": -0.5, "optB88-vdW": -0.13, "RPBE": 0.95}}, "rise_of_the_top_from_the_clean_face_eV": {"rev-vdW-DF2": 0.7, "r²SCAN+rVV10": 0.82, "optB88-vdW": 0.62, "RPBE": 1.3, "range": "0.68 eV, 79% of their mean size (0.20 eV without RPBE)", "signs": "agree"}, "rates": {"about": "By transition-state theory, at kT/h over the highest in free energy of the top and the two sides, with no tunnelling, diffusion or count of equivalent paths. Where two fragments meet, a constant is per site, and is to be multiplied by both coverages. The adsorbate's atoms vibrate harmonically on a rigid slab, with imaginary modes and those under 50 cm⁻¹ raised to that, which understates the entropy of what is loosely bound. They leave out the layer's own vibrations and the entropy of its arrangements. The products apart have no energy here, so no rise to them is counted.", "°C": [200, 300, 400], "forward": {"rev-vdW-DF2_zero_point_change_to_the_top_eV": -0.12, "rev-vdW-DF2_prefactor_over_the_top_at_300_°C_per_s": "1.1e+12", "log10_rate_constant_per_s": {"rev-vdW-DF2": [2.7, 4.3, 5.5], "r²SCAN+rVV10": [2.3, 4.0, 5.2], "optB88-vdW": [1.2, 3.1, 4.5], "RPBE": [-2.0, 0.4, 2.2], "range": [4.7, 3.9, 3.3], "range_without_RPBE": [1.5, 1.2, 1.0]}}, "from_the_gas": {"about": "Of an ideal gas that is trapped at every collision, and then either leaves or takes this step, on 15 sites a nm². It assumes a free way to where the path begins, which may be a ready hole in the layer, so the real chance may be orders of magnitude lower.", "collisions_per_site_and_s_at_10_Pa": [10000.0, 9500.0, 8700.0], "log10_chance_per_collision_if_the_way_in_is_free": {"rev-vdW-DF2": [-10.5, -9.6, -8.9], "r²SCAN+rVV10": [-8.5, -7.9, -7.5], "optB88-vdW": [-10.3, -9.4, -8.8], "RPBE": [-29.1, -24.9, -22.0], "range": [20.6, 17.0, 14.5], "range_without_RPBE": [2.0, 1.7, 1.4]}}}, "in_rev-vdW-DF2": {"apart": {"CH3CH(CH3)OH*": "O to 1 Ir", "H*": "H to 1 Ir"}, "along_the_path": {"before": {"eV_against_the_top_on_the_structures_mesh": -0.86, "parting_C7–H9_Å": 1.09, "bonded": "O to 1 Ir"}, "top": {"eV_against_the_top_on_the_structures_mesh": 0.0, "parting_C7–H9_Å": 1.55, "bonded": "C to 1 Ir; H to 1 Ir; O to 1 Ir"}, "after": {"eV_against_the_top_on_the_structures_mesh": -0.35, "parting_C7–H9_Å": 2.38, "bonded": "C to 1 Ir; H to 3 Ir; O to 1 Ir"}}, "at_the_top": {"bonds_to_the_slab_Å": {"C7–Ir(s)": [2.26], "H9–Ir(s)": [1.61], "O11–Ir(s)": [2.11]}, "own_bonds_Å": {"C1–C5": 1.52, "C5–C7": 1.5, "C5–O11": 1.46}, "bader_charge_e": 0.23, "bader_charges_e": {"C1": 0.02, "C5": 0.44, "C7": -0.12, "O11": -1.03}, "work_function_eV": {"the_layer_alone": 6.01, "with_it": 5.31}, "wavenumbers_cm-1": "737i 90 142 192 224 240 275 294 303 467 512 581 722 753 842 911 993 1044 1104 1141 1224 1278 1288 1329 1353 1369 1434 1440 2077 2934 2937 2949 2967 3017 3034 3044", "to_the_nearest_spectators_Å": ["H12–Cl(l) 1.95", "H10–Cl(l) 2.45", "H9–Cl(l) 2.55"], "structure_Å": "C1 0.00 0.00 4.28; H2 -0.91 -0.56 4.54; H3 0.01 0.94 4.85; H4 0.89 -0.59 4.56; C5 0.00 0.31 2.79; H6 -0.89 0.91 2.53; C7 1.27 0.99 2.34; H8 1.47 1.83 3.03; H9 1.42 2.26 1.47; H10 2.13 0.32 2.43; O11 -0.18 -0.94 2.07; H12 0.43 -1.68 2.41; Ir(s) 1.25 1.39 0.12; Ir(s) -0.12 -0.94 -0.04; Cl(l) 1.34 -3.40 2.38; Cl(l) 4.32 1.41 2.32; Cl(l) -0.52 3.69 2.31"}}, "notes": ["In RPBE the reactant lies above the free molecule at this structure, so barriers and rates from that state mean little there."], "run_times": ["a search for a fragment's layers with the learned potential PET-MAD (112 atoms): 2,053 s on 16 vCPUs (AMD EPYC).", "anneals by molecular dynamics, and relaxations with a learned potential, and not DFT (104 atoms): 101 s on one shared H100.", "relaxations with a learned potential, and not DFT (104 atoms): 1 s on one shared H100.", "rev-vdW-DF2 relaxation of a slab in our DFT code, 5 runs (104 atoms): 65 to 152 s each on 16 vCPUs (AMD EPYC).", "rev-vdW-DF2 single point on a slab in our DFT code, with a search for lower electronic states, 4 runs (104 to 116 atoms): 75 to 780 s each on 16 vCPUs (AMD EPYC).", "a search for a fragment's poses with the learned potential PET-MAD (108 atoms): 868 s on 16 vCPUs (AMD EPYC).", "a search for a step's saddles with the learned potential PET-MAD, 2 runs (108 to 116 atoms): 741 to 2,054 s each on 16 vCPUs (AMD EPYC).", "a search for a fragment's poses among spectators with the learned potential PET-MAD (116 atoms): 446 s on 16 vCPUs (AMD EPYC).", "rev-vdW-DF2 search for a saddle and its ends in our DFT code, with the learned potential PET-MAD choosing the steps (116 atoms): 1,687 s on 16 vCPUs (AMD EPYC).", "r²SCAN+rVV10 single point on a slab in our DFT code, with a search for lower electronic states, 2 runs (104 to 116 atoms): 349 to 359 s each on 16 vCPUs (AMD EPYC).", "optB88-vdW single point on a slab in our DFT code, with a search for lower electronic states, 2 runs (104 to 116 atoms): 101 to 197 s each on 16 vCPUs (AMD EPYC, Intel Xeon).", "RPBE single point on a slab in our DFT code, with a search for lower electronic states, 2 runs (104 to 116 atoms): 64 to 98 s each on 16 vCPUs (AMD EPYC, Intel Xeon).", "rev-vdW-DF2 force constants of an adsorbate by finite differences in our DFT code, 2 runs (116 atoms): 1,231 to 2,484 s each on 16 vCPUs (Intel Xeon)."]}